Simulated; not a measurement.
{"step": "CH3OH* → CH2OH* + H*", "covered_by": "dmpd*, 2 in the cell, or 1.2 a nm²", "abbreviations": {"dmpd": "2,4-dimethylpentadienyl, C7H11"}, "face": "Ru(10-15)", "about": "Part of a network of reactions for the thermal atomic layer deposition of Ru on itself. The slab was cut from the crystal at rev-vdW-DF2's lattice (a = 2.711, c = 4.276 Å), and is 7.2 Å thick, with its lowest 50% of atoms held. It has narrow (0001) terraces, between steps of both close-packed sorts. In rev-vdW-DF2's tests of this slab with Cl, CO and an adatom, a finer k-mesh than the energies' moved an energy of adsorption by up to 0.01 eV (0.6%), a wider cell (where the site was the same) by 0.01 eV (0.6%), and more held layers by 0.13 eV (7.0%), where the percentages are of those energies' mean size.", "method": "Plane-wave PAW DFT in our DFT code. rev-vdW-DF2 made the structures and vibrations, from starts that learned potentials proposed, and r²SCAN+rVV10, optB88-vdW and RPBE are single points on those structures. optB88-vdW is close kin to rev-vdW-DF2, so their agreement shows little. RPBE has no dispersion, so it binds large fragments too weakly, to the slab and to each other. A star marks what is adsorbed. Energies are electronic, with no zero-point energy unless they say so. PET-MAD ran with D3 dispersion. The slab is Ru100, with its lowest 50 atoms held, in a cell of 1.69 nm² by 25 Å, with a dipole correction. Its k-mesh is 2×2 shifted for structures and 2×2 shifted for energies, which are extrapolated from a Gaussian smearing of 0.2 eV. Each energy had a search for lower electronic states. rev-vdW-DF2's also tested for a magnet, and the other methods have spin only where it found one. In a bond or a structure the slab's atoms are marked (s) and the layer's (l), and z is from the slab's highest atom under the layer alone. Atoms count as bonded within 1.22 times the sum of their covalent radii plus 0.1 Å, and hollows of different stacking aren't told apart. Wavenumbers are with the slab held still, so by the reduced mass the stretch of a bond to one of its atoms is too low, by up to about half where that atom is much the lighter. The layer is held still too, so the stretch of a heavy atom's bond to one of its light atoms can be several times too low. The layer's copies are spectators, and whatever the equation names is added to them. Every structure has that same count, which stay whole on the slab but are arranged anew, and its energy is taken against the layer alone, as its own search arranged it, which needn't be the lowest way. What is added can squeeze the spectators into the rest of a small cell, which can cost more than on a wide face at this coverage. Only a metal atom that is added, bare or in a complex, may bond to spectators, and not if one of its ligands is their like. Any other bond to one counts as another species, and so as another step. Whether such a layer would form, or last at a process's temperature, isn't tested here. Each reactant and product is at its lowest found, in a cell of its own with the whole layer.", "the_layer_alone_in_rev-vdW-DF2": {"copies_by_their_bonds": {"C to 1 Ru (×3); C to 2 Ru (×2)": 1, "C to 1 Ru (×2); C to 2 Ru (×3)": 1}}, "search": "The learned potential PET-MAD began 18 scans and 40 guesses with the bonds half made, tried tops in 64 further arrangements of the spectators, and refined the lowest. DFT tried 3 of its lowest paths, and a lower one may exist. Moves between sites, of the spectators too, are taken to be faster than the step.", "known_errors": ["Against 15 barriers of small molecules on Ru, Rh, Ir and NiAl, derived from measurements (three are those of functionals that match molecular beams, one of them RPBE), the mean absolute error was 0.41 eV (46% of the mean size) in rev-vdW-DF2, 0.50 (55%) in r²SCAN+rVV10, 0.35 (39%) in optB88-vdW and 0.16 (18%) in RPBE. On average rev-vdW-DF2 put the 7 from the gas 0.56 eV (77%) too low, the 5 splittings on the surface 0.29 eV (31%) too low and the 3 recombinations 0.28 eV (22%) too high. In rev-vdW-DF2, 29 differences between them of over 0.2 eV (0.87 on average) were 58% off, and 86% had the right sign. So rev-vdW-DF2 missed our pass mark (0.2 eV and 25%, with differences under 50% off and 85% right in sign). RPBE met it. Trends between faces are barely tested. No measured case had a halogen, a precursor or a large ligand, or was on Mo or a silicide.", "That check is of clean faces. Among spectators only two values were checked, water's binding among O on Ru and CO's barrier to burning among O on Rh (with 0.44 of a layer, against the measured 0.5), and the mean absolute error was 0.18 eV (20% of the mean size) in rev-vdW-DF2, 0.33 (37%) in r²SCAN+rVV10, 0.18 (21%) in optB88-vdW and 0.27 (30%) in RPBE. These are too few for a pass.", "A lower arrangement may exist. A fragment that is no step's reactant has seldom had such a start.", "Of 161 random states and tops on covered faces, a search twice as long from another seed found one lower by over 0.1 eV for 29 (18%), by 1.12 eV at most, and only a higher one for 25. It found one for 1 of the 2 that had none.", "In 14 random cases with no spin in the narrower cells, VASP's r²SCAN+rVV10 gave the saddles' heights over their two ends within 0.008 eV of this program's on average (1.0% of their mean size), and 0.04 eV at worst."], "outcome": "The top is a saddle that was converged on DFT's forces, with a negative curvature along its mode. DFT relaxations from its two sides gave the structures before and after it. Those could stop at 0.05 eV/Å, so either may be a shelf and no true minimum.", "top_above_the_reactants_eV": {"covered": {"rev-vdW-DF2": 0.53, "r²SCAN+rVV10": 0.58, "optB88-vdW": 0.57, "RPBE": 0.71, "range": "0.18 eV, 30% of their mean size (0.05 eV without RPBE)"}, "clean": {"rev-vdW-DF2": 0.41, "r²SCAN+rVV10": 0.39, "optB88-vdW": 0.52, "RPBE": 0.63}}, "top_above_the_free_molecule_eV": {"covered": {"rev-vdW-DF2": -0.42, "r²SCAN+rVV10": -0.53, "optB88-vdW": -0.42, "RPBE": 0.38, "range": "0.91 eV, 208% of their mean size (0.11 eV without RPBE)", "signs": "differ, but only by RPBE's"}, "clean": {"rev-vdW-DF2": -0.61, "r²SCAN+rVV10": -0.81, "optB88-vdW": -0.52, "RPBE": 0.23}}, "top_above_the_products_eV": {"covered": {"rev-vdW-DF2": 0.87, "r²SCAN+rVV10": 0.94, "optB88-vdW": 0.93, "RPBE": 0.94, "range": "0.07 eV, 8% of their mean size (0.07 eV without RPBE)"}, "clean": {"rev-vdW-DF2": 0.85, "r²SCAN+rVV10": 0.91, "optB88-vdW": 0.9, "RPBE": 0.89}}, "reaction_energy_eV": {"covered": {"rev-vdW-DF2": -0.34, "r²SCAN+rVV10": -0.36, "optB88-vdW": -0.36, "RPBE": -0.24, "range": "0.12 eV, 37% of their mean size (0.02 eV without RPBE)", "signs": "agree"}, "clean": {"rev-vdW-DF2": -0.44, "r²SCAN+rVV10": -0.52, "optB88-vdW": -0.37, "RPBE": -0.26}}, "rise_of_the_top_from_the_clean_face_eV": {"rev-vdW-DF2": 0.19, "r²SCAN+rVV10": 0.27, "optB88-vdW": 0.1, "RPBE": 0.16, "range": "0.17 eV, 94% of their mean size (0.17 eV without RPBE)", "signs": "agree"}, "rates": {"about": "By transition-state theory, at kT/h over the highest in free energy of the top and the two sides, with no tunnelling, diffusion or count of equivalent paths. Where two fragments meet, a constant is per site, and is to be multiplied by both coverages. The adsorbate's atoms vibrate harmonically on a rigid slab, with imaginary modes and those under 50 cm⁻¹ raised to that, which understates the entropy of what is loosely bound. They leave out the layer's own vibrations and the entropy of its arrangements.", "°C": [200, 300, 400], "forward": {"rev-vdW-DF2_zero_point_change_to_the_top_eV": -0.17, "rev-vdW-DF2_prefactor_over_the_top_at_300_°C_per_s": "5.2e+11", "log10_rate_constant_per_s": {"rev-vdW-DF2": [7.8, 8.5, 9.0], "r²SCAN+rVV10": [7.4, 8.1, 8.7], "optB88-vdW": [7.4, 8.2, 8.7], "RPBE": [6.0, 7.0, 7.7], "range": [1.8, 1.5, 1.3], "range_without_RPBE": [0.4, 0.4, 0.3]}}, "backward": {"rev-vdW-DF2_zero_point_change_to_the_top_eV": -0.02, "rev-vdW-DF2_prefactor_over_the_top_at_300_°C_per_s": "4.5e+12", "log10_rate_constant_per_s": {"rev-vdW-DF2": [3.6, 5.2, 6.3], "r²SCAN+rVV10": [2.8, 4.6, 5.8], "optB88-vdW": [3.0, 4.7, 5.9], "RPBE": [2.8, 4.5, 5.7], "range": [0.8, 0.7, 0.6], "range_without_RPBE": [0.8, 0.6, 0.5]}}, "from_the_gas": {"about": "Of an ideal gas that is trapped at every collision, and then either leaves or takes this step, on 15 sites a nm². It assumes a free way to where the path begins, which may be a ready hole in the layer, so the real chance may be orders of magnitude lower.", "collisions_per_site_and_s_at_10_Pa": [14000.0, 13000.0, 12000.0], "log10_chance_per_collision_if_the_way_in_is_free": {"rev-vdW-DF2": [0.0, -0.2, -0.5], "r²SCAN+rVV10": [0.0, 0.0, -0.1], "optB88-vdW": [0.0, -0.2, -0.5], "RPBE": [-7.4, -6.8, -6.4], "range": [7.4, 6.8, 6.3], "range_without_RPBE": [0.0, 0.2, 0.4]}}}, "in_rev-vdW-DF2": {"apart": {"CH3OH*": "O to 1 Ru", "CH2OH*": "C to 1 Ru; O to 1 Ru", "H*": "H to 2 Ru"}, "along_the_path": {"before": {"eV_against_the_top_on_the_structures_mesh": -0.36, "parting_C1–H4_Å": 1.11, "bonded": "O to 1 Ru"}, "top": {"eV_against_the_top_on_the_structures_mesh": 0.0, "parting_C1–H4_Å": 1.44, "bonded": "C to 1 Ru; H to 1 Ru; O to 1 Ru"}, "after": {"eV_against_the_top_on_the_structures_mesh": -0.64, "parting_C1–H4_Å": 2.83, "bonded": "C to 1 Ru; H to 2 Ru; O to 1 Ru"}}, "at_the_top": {"bonds_to_the_slab_Å": {"C1–Ru(s)": [2.25], "H4–Ru(s)": [1.77], "O5–Ru(s)": [2.28]}, "own_bonds_Å": {"C1–H2": 1.1, "C1–H3": 1.1, "C1–O5": 1.43, "O5–H6": 1.0}, "bader_charge_e": -0.14, "bader_charges_e": {"C1": 0.28, "H2": 0.05, "H3": 0.06, "H4": -0.02, "O5": -1.05, "H6": 0.54}, "work_function_eV": {"the_layer_alone": 4.01, "with_it": 3.9}, "wavenumbers_cm-1": "847i 124 147 230 274 385 608 717 790 929 1060 1152 1299 1366 1535 2907 2983 3118", "to_the_nearest_spectators_Å": ["C1–H(l) 2.93", "H6–H(l) 3.28"], "structure_Å": "C1 0.00 0.00 1.61; H2 0.70 0.62 2.21; H3 -0.99 -0.01 2.09; H4 -0.64 0.24 0.34; O5 0.55 -1.32 1.55; H6 -0.11 -1.91 1.07; Ru(s) 0.81 1.15 -0.14; Ru(s) 2.05 -1.22 -0.17; H(l) -0.76 2.71 2.42; H(l) -1.28 -4.65 2.44"}}, "notes": ["Some of the clean face's values are from a cell of another width."], "doubts": ["The barrier to getting through the layer from the gas has no estimate here, and may be what limits this step."], "run_times": ["a search for a fragment's layers with the learned potential PET-MAD (190 atoms): 2,740 s on 16 vCPUs (AMD EPYC).", "anneals by molecular dynamics, and relaxations with a learned potential, and not DFT (136 atoms): 121 s on one shared H100.", "relaxations with a learned potential, and not DFT (136 atoms): 2 s on one shared H100.", "rev-vdW-DF2 relaxation of a slab in our DFT code, 4 runs (136 atoms): 371 to 714 s each on 16 vCPUs (AMD EPYC).", "rev-vdW-DF2 single point on a slab in our DFT code, with a search for lower electronic states, 3 runs (136 to 142 atoms): 202 to 1,747 s each on 16 vCPUs (AMD EPYC, Intel Xeon).", "a search for a fragment's poses with the learned potential PET-MAD (106 atoms): 294 s on 16 vCPUs (Intel Xeon).", "a search for a step's saddles with the learned potential PET-MAD, 2 runs (106 to 142 atoms): 728 to 2,082 s each on 16 vCPUs (AMD EPYC).", "a search for a fragment's poses among spectators with the learned potential PET-MAD (142 atoms): 829 s on 16 vCPUs (Intel Xeon).", "rev-vdW-DF2 search for a saddle and its ends in our DFT code, with the learned potential PET-MAD choosing the steps (142 atoms): 2,771 s on 16 vCPUs (Intel Xeon).", "r²SCAN+rVV10 single point on a slab in our DFT code, with a search for lower electronic states, 2 runs (136 to 142 atoms): 408 to 590 s each on 16 vCPUs (AMD EPYC).", "optB88-vdW single point on a slab in our DFT code, with a search for lower electronic states, 2 runs (136 to 142 atoms): 75 to 84 s each on 16 vCPUs (AMD EPYC).", "RPBE single point on a slab in our DFT code, with a search for lower electronic states, 2 runs (136 to 142 atoms): 82 to 106 s each on 16 vCPUs (AMD EPYC, Intel Xeon).", "rev-vdW-DF2 force constants of an adsorbate by finite differences in our DFT code (142 atoms): 1,408 s on 16 vCPUs (AMD EPYC)."]}